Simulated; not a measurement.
{"formula": "Ag8SnSe6", "space_group": "Pmn2_1", "property": "a calculation that gave no result", "of": "the gap and the moments in HISS, a hybrid with two range separations", "method": {"name": "a middle-range hybrid, starting from the crystal as relaxed in r²SCAN", "program": "The DFT code and perhaps", "in_general": "HISS has exact exchange only at middle range (Lucero et al., 2012). Spin–orbit coupling and zero-point motion are left out. Allowing for those, in our tests it usually beat HSE06 in main-group semiconductors above 1.5 eV (tetrahedral ones mostly within 0.3), copper and silver halides, and wide-gap ionic crystals, though there it stays too narrow. Narrower gaps were too wide, and transition-metal oxides' by up to 3 eV. The DFT code gives the levels and the moments, and our own scripts find the band edges among them."}, "notes": ["Its times may leave out other runs that it had begun."], "structure": {"cell": {"a": 8.057, "b": 7.843, "c": 11.028}, "sites": [["Ag", "2a", 0, 0.1224, 0], ["Ag", "2a", 0, 0.2096, 0.4288], ["Ag", "4b", 0.2181, 0.6663, 0.0978], ["Ag", "4b", 0.212, 0.612, 0.8244], ["Ag", "4b", 0.1921, 0.0338, 0.2226], ["Sn", "2a", 0, 0.7486, 0.475], ["Se", "2a", 0, 0.3128, 0.2031], ["Se", "2a", 0, 0.5007, 0.6225], ["Se", "2a", 0, 0.7915, 0.9561], ["Se", "2a", 0, 1.0051, 0.613], ["Se", "4b", 0.2405, 0.2538, 0.8479]], "relaxed_in": "r²SCAN", "starting_structure": "a measured one from the Crystallography Open Database"}, "notes_on_the_results": {"notes": ["It was stopped before it finished."]}, "run_times": {"this_calculation": ["HISS single point with band energies, unfinished, 2 runs (30 atoms, 24 k-points, bands at 5 k-points): 10 h each on 32 vCPUs (AMD EPYC).", "HISS single point (30 atoms, 24 k-points): 5.0 min on 32 vCPUs (AMD EPYC).", "Together these used 643 vCPU-hours."]}}